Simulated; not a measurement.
{"formula": "Pd8AsP2", "space_group": "C2/m", "property": "relaxed structure and formation energy", "method": {"name": "r²SCAN", "program": "dft", "known_error": "On compounds other than oxides and halides in our tests, it missed measured formation enthalpies by 0.06 eV per atom and volumes by 1.6% on average. Its competing phases and elements may have used any of our builds. Put on one zero, their energies agreed within 0.13 meV per atom in nine of ten, but about one magnetic run in fifty ended in another state."}, "notes": ["A learned potential took the relaxation's first steps, and DFT finished it. No distortion of lower symmetry was looked for, except any that an order of spins or orbitals brings, so the crystal may be unstable against one.", "The hull is built from a list of measured and predicted phases of these elements, in the same method. Most of those were relaxed by a learned potential and then loosely by DFT, which in a few left the potential's cell as it was.", "In our tests the cohesive energies of 22 transition metals missed by 0.4 eV per atom on average, and a compound carries its elements' errors in proportion.", "The states at the Fermi level are averaged over about 0.1 eV.", "A label such as Pd1 counts that element's sites, in the structure's order.", "Our list of phases has no other structure of this formula, so none was compared."], "values": {"formation_energy_eV_per_atom": -0.441, "energy_above_hull_meV_per_atom": 31, "cohesive_energy_eV_per_atom": 4.3, "band_gap_eV": 0.0, "states_at_fermi_level_per_eV_per_atom": 0.31, "unenhanced_sommerfeld_coefficient_mJ_per_K2_per_mol_of_atoms": 0.74, "density_g_per_cm3": 10.09, "volume_Å3_per_atom": 14.78, "magnetic_order": "none", "dimensions_of_bonding": 3, "is_polar": false, "nearest_neighbours_Å": {"Pd–P": 2.28, "Pd–As": 2.5}, "neighbours": {"Pd1": "2 P at 2.48 Å, 1 As at 2.57 Å and 9 Pd at 2.82 to 3.10 Å", "Pd2": "3 P (1 at 2.33 and 2 at 2.61 Å), 1 As at 2.71 Å and 8 Pd at 2.79 to 2.95 Å [PdP₃As tetrahedron, uneven bonds, angles 100 to 124°]", "Pd3": "3 P (1 at 2.28 and 2 at 2.75 Å) and 8 Pd at 2.83 to 2.95 Å", "Pd4": "1 P at 2.33 Å, 2 As at 2.50 Å and 8 Pd at 2.79 to 3.12 Å", "As": "8 Pd (4 at 2.50, 2 at 2.57 and 2 at 2.71 Å) [distorted AsPd₈ cube]", "P": "9 Pd at 2.28 to 2.75 Å"}, "lowest_mixture_of_other_formulas": [{"formula": "Pd3P", "space_group": "Pnma", "share_of_atoms": 0.727, "formation_energy_eV_per_atom": -0.509, "structure_is_from": "the Materials Project"}, {"formula": "Pd7As3", "space_group": "R-3", "share_of_atoms": 0.248, "formation_energy_eV_per_atom": -0.376, "structure_is_by_analogy": true}, {"formula": "PdAs2", "space_group": "Pa-3", "share_of_atoms": 0.025, "formation_energy_eV_per_atom": -0.345, "structure_is_from": "the Materials Project"}], "energy_above_that_mixture_meV_per_atom": 31}, "structure": {"cell": {"a": 14.733, "b": 4.011, "c": 5.915, "beta": 111.48}, "sites": [["Pd", "4i", 0.0897, 0, 0.4625], ["Pd", "4i", 0.18, 0, 0.9739], ["Pd", "4i", 0.3019, 0, 0.6749], ["Pd", "4i", 0.4598, 0, 0.1992], ["As", "2a", 0, 0, 0], ["P", "4i", 0.3241, 0, 0.3133]], "relaxed_in": "r²SCAN", "before_relaxation": {"source": "a calculated one from the Alexandria database", "space_group": "C2/m", "cell": {"a": 14.646, "b": 4.055, "c": 6.006, "beta": 111.58}, "sites": [["Pd", "4i", 0.0912, 0, 0.4681], ["Pd", "4i", 0.1792, 0, 0.9766], ["Pd", "4i", 0.3031, 0, 0.6786], ["Pd", "4i", 0.4619, 0, 0.2045], ["As", "2a", 0, 0, 0], ["P", "4i", 0.3237, 0, 0.3159]]}}, "notes_on_the_results": {"notes": ["Through its 0 to 2 As and 1 to 3 P, each Pd shares edges with 2 to 6 Pd, and corners with 16 to 19 Pd (Pd–As/P–Pd 67 to 180°).", "The formation energy is relative to fcc Pd (ferromagnetic in r²SCAN, unlike the real metal; the moments lower that metal by about 10 meV per Pd atom), black As (not its usual form) and black P (measured enthalpies usually start from red P or else from white P, which lies higher).", "No lower state came from starting with parallel spins."]}, "run_times": {"relaxation_and_ground_state": ["The learned potential PET-MAD, first guess at the structure, which DFT may not use (11 atoms): 12 s on 4 vCPUs (Intel Xeon).", "r²SCAN single point, 2 runs (11 atoms): 17 s (60 k-points, spin-polarised) and 18 s (243 k-points, light settings) on 4 vCPUs (AMD EPYC).", "r²SCAN single point, 3 runs (11 atoms): from 11 s (243 k-points, spin-polarised, light settings) to 14 s (560 k-points) on 16 vCPUs (AMD EPYC), summing to 37 s.", "r²SCAN relaxation (11 atoms, 243 k-points, 7 steps): 25 s on 16 vCPUs (Intel Xeon).", "r²SCAN single point with band energies (11 atoms, 336 k-points, bands at 372 k-points): 15 s on 16 vCPUs (AMD EPYC).", "Together these used 24 vCPU-minutes."]}}